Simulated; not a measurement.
{"formula": "Sr4Rh", "space_group": "Cmmm", "property": "Bader charges", "method": {"name": "r²SCAN+rVV10, with Bader's analysis of the density", "program": "our DFT code", "known_error": "In our tests on over 100 crystals, our DFT code's and VASP's mean charges of an element differed by 0.01 e in the median, and by about 0.3 e at most, in perchlorates, where our DFT code's match a calculation with all the electrons."}, "notes": ["Sites are numbered by element in the order of the structure's list, and are given only where an element's atoms differ by 0.05 e or more.", "A Bader charge is not an oxidation state: in a salt it's usually smaller, and in an alloy it also counts how the atoms share the space.", "Our own script averages the atoms' charges, and gives any maximum of the density on a bond between two like atoms of a non-metal or metalloid to those atoms.", "Electrons between the atoms, as in an electride, count as an atom's unless the density has a maximum there."], "caution": "The crystal's structure or ground state is in some doubt; see the notes after the results.", "values": {"mean_charges_e": {"Sr": 0.66, "Rh": -2.65}, "charges_of_unlike_sites_e": {"Sr1": 0.94, "Sr2": 0.39}, "mean_basin_volumes_Å3": {"Sr": 40.9, "Rh": 56.3}}, "structure": {"cell": {"a": 8.633, "b": 11.581, "c": 4.402}, "sites": [["Sr", "4g", 0.2722, 0, 0], ["Sr", "4j", 0, 0.2513, 0.5], ["Rh", "2c", 0.5, 0, 0.5]], "relaxed_in": "r²SCAN+rVV10", "starting_structure": "a calculated one from the Open Quantum Materials Database"}, "ground_state": {"method": "r²SCAN+rVV10", "program": "our DFT code", "energy_above_hull_meV_per_atom": 17, "magnetic_order": "none"}, "notes_on_the_results": {"notes": ["The remaining notes are on the crystal's structure and ground state.", "The crystal's relaxation moved far from the starting structure.", "The crystal's relaxation began in space group P2/m with 5 atoms in the primitive cell, and ended within 0.03 Å of the higher symmetry of space group Cmmm.", "Another structure of this formula, one from OQMD in space group Cmce, lies 12 meV per atom below the crystal."]}, "run_times": {"this_property": ["Our DFT code, r²SCAN+rVV10 single point with Bader charges (5 atoms, 384 k-points): 39 s on 4 vCPUs (Intel Xeon)."]}}